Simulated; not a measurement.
{"formula": "Ba4SnS5", "space_group": "I4", "property": "Bader charges", "method": {"name": "r²SCAN+rVV10, with Bader's analysis of the density", "program": "our DFT code", "known_error": "In our tests on over 100 crystals, our DFT code's and VASP's mean charges of an element differed by 0.01 e in the median, and by about 0.3 e at most, in perchlorates, where our DFT code's match a calculation with all the electrons."}, "notes": ["Sites are numbered by element in the order of the structure's list, and are given only where an element's atoms differ by 0.05 e or more.", "A Bader charge is not an oxidation state: in a salt it's usually smaller, and in an alloy it also counts how the atoms share the space.", "Our own script averages the atoms' charges, and gives any maximum of the density on a bond between two like atoms of a non-metal or metalloid to those atoms.", "The values leave out spin–orbit coupling.", "The remaining notes are on the crystal's structure and ground state.", "The gap in r²SCAN+rVV10 is typically 20 to 30% too narrow, by our tests."], "structure": {"cell": {"a": 9.921, "c": 6.36}, "sites": [["Ba", "8c", 0.1002, 0.2979, 0], ["Sn", "2a", 0, 0, 0.4881], ["S", "2a", 0, 0, 0.0888], ["S", "8c", 0.0968, 0.2942, 0.499]], "relaxed_in": "r²SCAN+rVV10", "starting_structure": "a calculated one from the Alexandria database"}, "values": {"mean_charges_e": {"Ba": 1.46, "Sn": 0.97, "S": -1.37}, "charges_of_unlike_sites_e": {"S1": -1.27, "S2": -1.39}, "mean_basin_volumes_Å3": {"Ba": 27.4, "Sn": 27.5, "S": 35.1}}, "ground_state": {"method": "r²SCAN+rVV10", "program": "our DFT code", "energy_above_hull_meV_per_atom": 41, "magnetic_order": "none"}, "run_times": {"this_property": ["Our DFT code, r²SCAN+rVV10 single point with Bader charges (10 atoms, 160 k-points): 39 s on 4 vCPUs (AMD EPYC)."]}}